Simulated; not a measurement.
{"formula": "RbKMg2P2", "space_group": "P4mm", "property": "relaxed structure and formation energy", "method": {"name": "r²SCAN+rVV10", "program": "dft"}, "notes": ["A learned potential took the relaxation's first steps, and DFT finished it. No distortion of lower symmetry was looked for, except any that an order of spins or orbitals brings, so the crystal may be unstable against one.", "The hull is built from a list of measured and predicted phases of these elements, in the same method. Most of those were relaxed by a learned potential and then loosely by DFT, which in a few left the potential's cell as it was.", "A label such as P1 counts that element's sites, in the structure's order.", "The formation energy is relative to bcc Rb, bcc K, hcp Mg and black P (measured enthalpies usually start from red P or else from white P, which lies higher).", "Our list of phases has no other structure of this formula, so none was compared.", "The gap in r²SCAN+rVV10 is typically 20 to 30% too narrow, by our tests."], "structure": {"cell": {"a": 4.455, "c": 7.712}, "sites": [["Rb", "1a", 0, 0, 0], ["K", "1b", 0.5, 0.5, 0.2793], ["Mg", "2c", 0.5, 0, 0.6329], ["P", "1a", 0, 0, 0.4517], ["P", "1b", 0.5, 0.5, 0.8128]], "relaxed_in": "r²SCAN+rVV10", "before_relaxation": {"source": "a calculated one from the Open Quantum Materials Database", "space_group": "P4mm", "cell": {"a": 4.474, "c": 7.877}, "sites": [["Rb", "1a", 0, 0, 0], ["K", "1b", 0.5, 0.5, 0.2906], ["Mg", "2c", 0.5, 0, 0.6377], ["P", "1a", 0, 0, 0.4571], ["P", "1b", 0.5, 0.5, 0.815]]}}, "values": {"formation_energy_eV_per_atom": -0.802, "energy_above_hull_meV_per_atom": 4, "cohesive_energy_eV_per_atom": 2.88, "band_gap_eV": 2.16, "gap_is_direct": false, "least_direct_gap_eV": 2.23, "density_g_per_cm3": 2.55, "volume_Å3_per_atom": 25.52, "magnetic_order": "none", "dimensions_of_bonding": 3, "is_polar": true, "nearest_neighbours_Å": {"Mg–P": 2.62, "K–P": 3.42, "Rb–P": 3.47}, "neighbours": {"Rb": "5 P (4 at 3.47 and 1 at 3.48 Å) [RbP₅ square pyramid]", "K": "5 P (4 at 3.42 and 1 at 3.60 Å) and 4 Mg at 3.52 Å [1 more P at 4.11 Å]", "Mg": "4 P (2 at 2.62 and 2 at 2.63 Å) [MgP₄ tetrahedron, angles 106 to 116°]", "P1": "4 Mg at 2.63 Å, 4 K at 3.42 Å and 1 Rb at 3.48 Å", "P2": "4 Mg at 2.62 Å, 4 Rb at 3.47 Å and 1 K at 3.60 Å"}, "shortest_distances_of_other_pairs_Å": {"Mg–Mg": 3.15, "Rb–Mg": 3.6, "Rb–K": 3.82}, "lowest_mixture_of_other_formulas": [{"formula": "KMgP", "space_group": "P4/nmm", "share_of_atoms": 0.5, "formation_energy_eV_per_atom": -0.816, "structure_is_from": "the Materials Project"}, {"formula": "RbMgP", "space_group": "P4/nmm", "share_of_atoms": 0.5, "formation_energy_eV_per_atom": -0.795, "structure_is_by_analogy": true}], "energy_above_that_mixture_meV_per_atom": 4}, "notes_on_the_results": {"notes": ["Through its 4 P, Mg shares edges with 4 Mg, and corners with 4 Mg (Mg–P–Mg 116°). That count leaves out Rb and K.", "No moments survive from a start with parallel spins.", "The band gap is indirect, from Z to Γ. The least direct gap lies at Γ."], "on_the_method": {"known_error": "On compounds with a large volume per atom in our tests, it missed measured formation enthalpies by 0.06 eV per atom and volumes by 1.7% on average. Its competing phases and elements may have used any of our builds. Put on one zero, their energies agreed within 0.13 meV per atom in nine of ten, but about one magnetic run in fifty ended in another state."}}, "run_times": {"relaxation_and_ground_state": ["The learned potential PET-MAD, first guess at the structure, which DFT may not use (6 atoms): 11 s on 4 vCPUs (AMD EPYC).", "r²SCAN+rVV10 single point, 2 runs (6 atoms): 16 s (294 k-points) and 17 s (75 k-points, spin-polarised) on 4 vCPUs (Intel Xeon).", "r²SCAN+rVV10 relaxation (6 atoms, 75 k-points, 5 steps): 16 s on 4 vCPUs (Intel Xeon).", "r²SCAN+rVV10 single point with band energies, 4 runs (6 atoms, 75 k-points): from 7 s (bands at 5 k-points) to 21 s (bands at 64 k-points) on 4 vCPUs (Intel Xeon), summing to 47 s.", "Together these used 7.1 vCPU-minutes."]}}